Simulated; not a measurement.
{"formula": "Y3GeO7", "space_group": "C222_1", "property": "effective masses", "method": {"name": "r²SCAN without spin–orbit coupling or phonons, as the bare bands' conductivity masses, averaged over each edge's carriers at 300 K", "program": "The DFT code and BoltzTraP2 26.3.1", "known_error": "We have no test on magnets or on bands as narrow as its electrons', whose masses depend strongly on the functional, and whose real carriers often hop as small polarons."}, "notes": ["A carrier's mass is the harmonic mean over directions.", "The distance to the next band is the least at one k-point, among the states within 0.1 eV of the edge.", "A density-of-states mass is that of one band with both spins which would hold as many carriers.", "The moments are held in their order, which a real crystal may have lost at 300 K. Another order, even of nearly the same energy, can halve or double a heavy mass.", "Coordinates of k are in the reciprocal axes of the conventional cell.", "The remaining notes are on the crystal's structure and ground state.", "Where the moments lie on non-metals, the gap in r²SCAN can be far narrower than a hybrid functional's.", "r²SCAN can choose the wrong magnetic order, or give one to a crystal that really has none."], "caution": "Some of these results are doubtful; see the notes after them.", "structure": {"cell": {"a": 7.468, "b": 10.108, "c": 7.345}, "sites": [["Y", "4a", 0.0271, 0, 0], ["Y", "8c", 0.2289, 0.272, 0.7549], ["Ge", "4a", 0.4863, 0, 0], ["O", "4b", 0, 0.134, 0.25], ["O", "4b", 0, 0.5609, 0.25], ["O", "4b", 0, 0.8625, 0.25], ["O", "8c", 0.189, 0.3874, 0.0317], ["O", "8c", 0.1964, 0.3749, 0.4744]], "relaxed_in": "r²SCAN", "starting_structure": "a calculated one from the Alexandria database"}, "values": {"electron_mass_mₑ": 5.3, "electron_masses_by_direction_mₑ": {"along c": 3.8, "along b": 5.6, "along a": 7.6}, "electron_density_of_states_mass_mₑ": 4.2, "effective_density_of_conduction_states_at_300_K_per_cm3": 2.2e+20, "conduction_bottom_at": "zone-boundary point k = (0, 1, 0)", "distance_to_the_next_conduction_band_of_its_spin_eV": 0.05, "distance_to_the_conduction_bottom_of_the_other_spin_eV": 4.34, "hole_mass_mₑ": 2.4, "hole_masses_by_direction_mₑ": {"along a": 1.2, "along c": 4.1, "along b": 5.1}, "hole_density_of_states_mass_mₑ": 2.2, "effective_density_of_valence_states_at_300_K_per_cm3": 8.2e+19, "valence_top_at": "zone-boundary point k = (0, 1, 0)", "distance_to_the_next_valence_band_of_its_spin_eV": 0.14, "distance_to_the_valence_top_of_the_other_spin_eV": 0.08}, "ground_state": {"method": "r²SCAN", "program": "dft", "energy_above_hull_meV_per_atom": 92, "magnetic_order": "ferromagnetic", "kind_of_order_is_decided_in_this_method": false}, "notes_on_the_results": {"notes": ["The gap of these bands, 0.41 eV, is well under HSE06's, 1.64, so their edges may be other states than the real ones, or have other shapes.", "The remaining notes are on the crystal's structure and ground state.", "The magnetic order is undecided, since the lowest states are too close to rank with confidence.", "The gap depends on the order: in r²SCAN and on the same k-points, another state, with opposed spins and no net moment, has a gap that is 0.09 eV wider."]}, "run_times": {"this_property": ["r²SCAN single point with band energies, 7 runs (22 atoms, 144 k-points, spin-polarised): from 16 s (bands at 2 k-points) to 1.8 min (bands at 320 k-points) on 16 vCPUs (AMD EPYC), summing to 7.4 min.", "BoltzTraP2, band interpolation and Boltzmann transport (22 atoms, 11 bands, 500 irreducible k-points): 17 s on 4 vCPUs (Intel Xeon).", "Together these used 2.0 vCPU-hours."]}}